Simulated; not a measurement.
{"formula": "La5In2Ga", "space_group": "Pbam", "property": "electric field gradients and quadrupole couplings", "method": {"name": "r²SCAN", "program": "dft", "known_error": "In our tests on 74 crystals, 83 quadrupole couplings of various elements lay typically 10% from the measured ones, and within 25% four times in five, though small ones can be far off."}, "notes": ["The gradients are for atoms at rest. Vzz is the tensor's principal value of largest size. A coupling is the size of eQVzz/h, for the isotope's tabulated quadrupole moment Q (Stone, IAEA, INDC(NDS)-0833, 2021). A site's number counts its element's sites in the structure's order.", "Spin–orbit coupling is left out, which can move the gradients at and beside In. In our tests it moved some heavy elements' by next to nothing, and Bi's in Bi₂Se₃ by over half.", "At La1, La2, La3 and In, a coarser mesh of k-points may change the gradient by up to a quarter, or by 0.04 × 10²¹ V/m² where it is small."], "values": {"sites": {"La1": {"Vzz_1e21_V_per_m2": 6.11, "asymmetry": 0.11, "isotope": "139La", "quadrupole_coupling_size_MHz": 30.4, "highest_NQR_line_MHz": 6.52}, "La2": {"Vzz_1e21_V_per_m2": 11.1, "asymmetry": 0.05, "isotope": "139La", "quadrupole_coupling_size_MHz": 55.3, "highest_NQR_line_MHz": 11.8}, "La3": {"Vzz_1e21_V_per_m2": 9.07, "asymmetry": 0.09, "isotope": "139La", "quadrupole_coupling_size_MHz": 45.2, "highest_NQR_line_MHz": 9.67}, "In": {"Vzz_1e21_V_per_m2": 5.54, "asymmetry": 0.44, "isotope": "115In", "quadrupole_coupling_size_MHz": 103, "highest_NQR_line_MHz": 17.0}, "Ga": {"Vzz_1e21_V_per_m2": 3.2, "asymmetry": 0.34, "Vzz_axis": "at 61° to its shortest bond (to La)", "isotope": "69Ga", "quadrupole_coupling_size_MHz": 13.2, "highest_NQR_line_MHz": 6.74}}}, "structure": {"cell": {"a": 6.987, "b": 13.547, "c": 5.384}, "sites": [["La", "2a", 0, 0, 0], ["La", "4g", 0.1443, 0.2816, 0], ["La", "4h", 0.1415, 0.5891, 0.5], ["In", "4h", 0.1069, 0.8468, 0.5], ["Ga", "2c", 0, 0.5, 0]], "relaxed_in": "r²SCAN", "starting_structure": "a calculated one from the Alexandria database"}, "ground_state": {"method": "r²SCAN", "program": "dft", "energy_above_hull_meV_per_atom": 13, "magnetic_order": "none"}, "notes_on_the_results": {"notes": ["By Löwdin's projections, Ga's p orbital along the axis of Vzz holds 0.79 electrons, and the two across it 0.75 each on average. These counts move charge from anions to cations, so they compare only between sites with like neighbours, and to about 0.03 electron. In our tests an imbalance of under 0.2 electron followed the gradient poorly."]}, "run_times": {"this_property": ["r²SCAN single point with electric field gradients, 2 runs (16 atoms): 18 s (180 k-points) and 30 s (378 k-points) on 16 vCPUs (AMD EPYC).", "r²SCAN single point (16 atoms, 180 k-points): 26 s on 16 vCPUs (AMD EPYC).", "Together these used 20 vCPU-minutes."]}}